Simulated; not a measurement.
{"formula": "Ba2Pt6SnAs", "space_group": "C2/m", "property": "electric field gradients and quadrupole couplings", "method": {"name": "r²SCAN", "program": "dft", "known_error": "In our tests on 74 crystals, 83 quadrupole couplings of various elements lay typically 10% from the measured ones, and within 25% four times in five, though small ones can be far off."}, "notes": ["The gradients are for atoms at rest. Vzz is the tensor's principal value of largest size. A coupling is the size of eQVzz/h, for the isotope's tabulated quadrupole moment Q (Stone, IAEA, INDC(NDS)-0833, 2021). A site's number counts its element's sites in the structure's order.", "Spin–orbit coupling is left out, which can move the gradients at and beside Pt and Sn. In our tests it moved some heavy elements' by next to nothing, and Bi's in Bi₂Se₃ by over half."], "caution": "Some of these results are doubtful; see the notes after them.", "structure": {"cell": {"a": 12.423, "b": 5.686, "c": 8.467, "beta": 129.7}, "sites": [["Ba", "4i", 0.2497, 0, 0.8057], ["Pt", "4i", 0.2514, 0, 0.3736], ["Pt", "8j", 0.0361, 0.2492, 0.2961], ["Sn", "2a", 0, 0, 0], ["As", "2d", 0, 0.5, 0.5]], "relaxed_in": "r²SCAN", "starting_structure": "a calculated one from the Alexandria database"}, "values": {"sites": {"Ba": {"Vzz_1e21_V_per_m2": 3.74, "asymmetry": 0.84, "isotope": "137Ba", "quadrupole_coupling_size_MHz": 21.3, "highest_NQR_line_MHz": 11.9}, "Pt1": {"Vzz_1e21_V_per_m2": null}, "Pt2": {"Vzz_1e21_V_per_m2": null}, "Sn": {"Vzz_1e21_V_per_m2": -14.3, "asymmetry": 0.22}, "As": {"Vzz_1e21_V_per_m2": -3.67, "asymmetry": 0.58, "Vzz_axis": "along b", "isotope": "75As", "quadrupole_coupling_size_MHz": 27.6, "highest_NQR_line_MHz": 14.5}}}, "ground_state": {"method": "r²SCAN", "program": "dft", "energy_above_hull_meV_per_atom": 56, "magnetic_order": "none"}, "notes_on_the_results": {"notes": ["In 10²¹ V/m², Vzz comes out as −15.9 (asymmetry 0.18) at Pt1 and −13.6 (asymmetry 0.27) at Pt2. That isn't given as a value, since it's what is left of large parts that cancel, on which our codes have disagreed.", "By Löwdin's projections, As's p orbital along the axis of Vzz holds 1.23 electrons, and the two across it 1.19 each on average. These counts move charge from anions to cations, so they compare only between sites with like neighbours, and to about 0.03 electron. In our tests an imbalance of under 0.2 electron followed the gradient poorly.", "At Ba and Sn, a coarser mesh of k-points may change the gradient by up to a quarter, or by 0.04 × 10²¹ V/m² where it is small.", "Where the asymmetry is near 1, Vzz's sign and axis say little."]}, "run_times": {"this_property": ["r²SCAN single point with electric field gradients, 2 runs (10 atoms): 32 s (864 k-points) and 39 s (1,792 k-points) on 16 vCPUs (AMD EPYC).", "r²SCAN single point (10 atoms, 384 k-points): 19 s on 16 vCPUs (AMD EPYC).", "Together these used 24 vCPU-minutes."]}}